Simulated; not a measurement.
{"material": "Zn(0001) on InTaO₄(010) (wolframite structure)", "family": "metal films on oxides and halides", "design": {"metal": "Zn(0001)", "substrate": "InTaO4(010)"}, "interface": "Zn(0001) on InTaO₄(010) (wolframite structure)", "metal_structure": "hcp", "model": "A clean film on a clean face, at 0 K. It is strained to a common cell with at least six of its atoms to a layer, and never to a smaller one or a multiple of that, even where the two lattices match, so it usually meets the face at many different sites. The work of adhesion is the work to part them, or twice the metal's surface energy if that is less. The contact angle follows from it by the Young–Dupré equation.", "method": "r²SCAN+rVV10 with PAW at 450 eV, in the DFT code. The learned potential PET-MAD searched for the face's reconstruction and the film's placing, and DFT relaxed the lowest that it found, with the ceramic's lower half held and the film's outer layers rigid. There is no dipole correction. Each material's crystal and surface energy, and an insulator's band edges, were calculated once beforehand, and aren't among this design's timed runs.", "check_against_measurements": {"summary": "The work of adhesion was compared with published wetting, mostly read at second hand (Harding 1970, Ogino 1973, Li 1992, Gladkikh 2015, and others). Nearly all is of liquid drops, whose works were divided by 0.78, the median ratio of the liquids' measured tensions to the calculated surface energies. On 46 pairs, changes were 0.73 J/m² off, against 0.84 for predicting none, but changes of substrate alone were no better than predicting none, and Fe, Co and Ni on silica came out about 1 J/m² too low. So the least change is supported only for a change of metal. A single contact angle, fitted to all pairs, does better, at 0.60. Pairs that reacted in the laboratory were left out, though some are allowed here, such as Ti on MgO. The angle was not scored, and the height and the barrier are unchecked. Three pairs that were found later, on Y₂O₃ and BaTiO₃, were missed by 0.4 to 0.6 J/m², and leave those figures nearly as they are. Only 16 of the listed crystals were compared, so the rest are unchecked, as are films of Sb, Bi and compounds.", "properties": {"work of adhesion": {"bar": "missed, with an error in a change of 0.73 J/m² where at most 0.45 was allowed, and 73% of signs right where 80% were needed", "least_change_taken_as_resolved": "0.8 J/m²"}}, "failed": {"a work of adhesion's change between two substrates": "an error in a change of 0.68 J/m², against a bar of 0.45 and 0.60 for predicting no change"}}, "warnings": ["There is no Hubbard U, and no spin unless the metal is a magnet, so electrons that pass to the oxide's cations are poorly described."], "work_of_adhesion_J_per_m2": 0.75, "work_to_part_J_per_m2": 0.75, "work_to_part_before_sides_relax_J_per_m2": 1.3, "work_to_part_by_PET_MAD_J_per_m2": 0.64, "given_back_as_sides_relax_J_per_m2": {"film": 0.21, "ceramic": 0.34}, "contact_angle_degrees": 73, "metal_surface_energy_J_per_m2": 0.58, "ceramic_surface_energy_mean_of_both_faces_J_per_m2": 1.17, "first_layer_above_highest_ceramic_atom_angstrom": 2.27, "first_layer_to_nearest_ceramic_atom": {"Zn–O": {"least_angstrom": 2.11, "mean_angstrom": 2.72, "film_atoms": 13, "film_atoms_near_the_least": 6, "near_means_within_angstrom": 0.35}, "Zn–In": {"least_angstrom": 2.84, "mean_angstrom": 3.27, "film_atoms": 13, "film_atoms_near_the_least": 5, "near_means_within_angstrom": 0.35}, "Zn–Ta": {"least_angstrom": 3.37, "mean_angstrom": 4.07, "film_atoms": 13, "film_atoms_near_the_least": 5, "near_means_within_angstrom": 0.35}}, "in_the_top_angstrom_of_a_cell_of_the_bare_face": "2 O and 1 In", "area_angstrom2": 74.7, "film_principal_strains": [0.0122, -0.0434], "angle_as_laid_between_film_shortest_in_plane_bond_and_face_shortest_repeat_degrees": 8.7, "k_mesh": [4, 3, 1], "electron_barrier_with_HSE06_edges_eV": 1.65, "ceramic_HSE06_gap_on_its_mesh_eV": 5.46, "barrier_range_over_the_middle_atoms_eV": 0.17, "barrier_definition": "The bulk's HSE06 conduction edge, lined up on the electrostatic potential at the slab's middle atoms, less the slab's r²SCAN+rVV10 Fermi level. The range is the span of those atoms' line-ups. That span is between single sites of a thin, relaxed slab, and isn't the mean's error. In 173 test designs the innermost atoms alone moved the mean by at most about 0.25 eV.", "bulk_HSE06_and_r2SCAN_edges_seconds_on_16_CPUs": 35, "crystals": ["InTaO₄ is indexed in P2/c, with a = 4.831 Å, b = 5.777 Å, c = 5.155 Å, β = 91.3°, as DFT relaxed it. It started from the Crystallography Open Database's entry 4329321, which PET-MAD relaxed first."], "structure_relaxed_by_PET_MAD": {"cell_angstrom": [[-5.045, -4.83, 0.0], [5.374, -9.66, 0.0], [0.0, 0.0, 31.077]], "elements": ["O", "O", "O", "O", "O", "O", "In", "In", "In", "Ta", "Ta", "Ta", "O", "O", "O", "O", "O", "O", "O", "O", "O", "O", "O", "O", "Ta", "Ta", "Ta", "In", "In", "In", "O", "O", "O", "O", "O", "O", "O", "O", "O", "O", "O", "O", "In", "In", "In", "Ta", "Ta", "Ta", "O", "O", "O", "O", "O", "O", "O", "O", "O", "O", "O", "O", "Ta", "Ta", "Ta", "In", "In", "In", "O", "O", "O", "O", "O", "O", "Zn", "Zn", "Zn", "Zn", "Zn", "Zn", "Zn", "Zn", "Zn", "Zn", "Zn", "Zn", "Zn", "Zn", "Zn", "Zn", "Zn", "Zn", "Zn", "Zn", "Zn", "Zn", "Zn", "Zn", "Zn", "Zn", "Zn", "Zn", "Zn", "Zn", "Zn", "Zn", "Zn", "Zn", "Zn", "Zn", "Zn", "Zn", "Zn", "Zn", "Zn", "Zn", "Zn", "Zn", "Zn", "Zn", "Zn", "Zn", "Zn", "Zn", "Zn", "Zn"], "positions_angstrom": [[-2.074, -8.403, 5.5], [-2.184, -3.574, 5.5], [3.08, -8.403, 5.5], [-0.171, -6.083, 5.501], [-0.28, -1.253, 5.501], [-0.061, -10.913, 5.501], [1.401, -4.828, 6.025], [-3.754, -4.828, 6.025], [1.51, -9.658, 6.025], [-1.123, -7.243, 6.626], [-1.232, -2.413, 6.626], [-1.013, -12.073, 6.626], [0.352, -3.476, 7.151], [0.571, -13.135, 7.151], [0.461, -8.306, 7.151], [-2.707, -6.182, 7.151], [2.557, -11.011, 7.151], [2.448, -6.182, 7.151], [-0.166, -6.201, 8.292], [-0.276, -1.372, 8.292], [-0.057, -11.031, 8.292], [-2.081, -8.287, 8.292], [-2.19, -3.458, 8.292], [3.074, -8.287, 8.292], [-3.701, -7.245, 8.741], [1.563, -12.075, 8.741], [1.454, -7.245, 8.741], [-1.07, -9.66, 9.555], [-1.179, -4.83, 9.555], [4.085, -9.66, 9.555], [-2.951, -5.992, 9.925], [2.314, -10.822, 9.925], [2.204, -5.992, 9.925], [0.592, -3.668, 9.925], [0.811, -13.327, 9.925], [0.702, -8.497, 9.925], [-1.874, -8.501, 11.309], [-1.993, -3.66, 11.299], [3.287, -8.486, 11.322], [-0.386, -5.993, 11.327], [-0.49, -1.16, 11.32], [-0.26, -10.81, 11.329], [1.396, -4.836, 11.587], [-3.753, -4.838, 11.617], [1.508, -9.646, 11.611], [-1.13, -7.259, 12.505], [-1.249, -2.417, 12.493], [-1.016, -12.067, 12.503], [0.391, -3.481, 12.887], [0.624, -13.11, 12.914], [0.527, -8.274, 12.925], [-2.778, -6.217, 12.929], [2.496, -11.018, 12.924], [2.387, -6.198, 12.892], [-0.227, -6.212, 14.156], [-0.298, -1.379, 14.126], [-0.067, -10.979, 14.171], [-2.059, -8.346, 14.106], [-2.21, -3.521, 14.067], [3.124, -8.266, 14.143], [-3.727, -7.329, 14.444], [1.546, -12.07, 14.463], [1.47, -7.189, 14.462], [-1.016, -9.588, 15.5], [-1.292, -4.87, 15.385], [4.086, -9.661, 15.394], [-2.889, -6.242, 15.783], [2.5, -11.048, 15.751], [2.21, -5.967, 15.695], [0.482, -3.633, 15.704], [0.738, -13.238, 15.736], [0.8, -8.394, 15.775], [-1.684, -14.09, 18.396], [-1.976, -16.581, 17.627], [-3.302, -10.171, 17.609], [-3.743, -12.793, 17.696], [-4.021, -15.367, 18.514], [-4.373, -17.824, 17.76], [-4.973, -5.928, 18.445], [-5.294, -8.407, 17.709], [-5.532, -11.048, 18.481], [-6.184, -13.714, 18.277], [-1.331, -11.567, 18.519], [-7.63, -9.424, 18.407], [-2.806, -7.095, 17.631], [-2.163, -12.596, 20.874], [-2.485, -15.196, 20.786], [-3.796, -8.499, 19.84], [-4.157, -11.071, 20.903], [-4.483, -13.604, 20.319], [-4.837, -16.299, 20.93], [-0.115, -14.066, 20.608], [-5.777, -7.054, 20.874], [-6.134, -9.591, 20.658], [-6.553, -12.252, 20.822], [-1.85, -9.964, 20.719], [-2.793, -17.768, 20.77], [-3.474, -5.916, 20.792], [-1.584, -13.943, 23.207], [-1.922, -16.543, 23.207], [-3.263, -9.856, 23.207], [-3.601, -12.456, 23.207], [-3.938, -15.057, 23.207], [-4.276, -17.658, 23.207], [-4.942, -5.769, 23.207], [-5.279, -8.37, 23.207], [-5.617, -10.97, 23.207], [-5.954, -13.571, 23.207], [-1.247, -11.342, 23.207], [-7.633, -9.484, 23.207], [-2.925, -7.255, 23.207], [-2.144, -12.58, 25.577], [-2.481, -15.181, 25.577], [-3.823, -8.494, 25.577], [-4.16, -11.094, 25.577], [-4.498, -13.695, 25.577], [-4.835, -16.296, 25.577], [-0.128, -14.066, 25.577], [-5.839, -7.008, 25.577], [-6.176, -9.608, 25.577], [-6.514, -12.209, 25.577], [-1.806, -9.98, 25.577], [-2.819, -17.782, 25.577], [-3.485, -5.893, 25.577]]}, "structure_relaxed_by_DFT": {"cell_angstrom": [[-5.045, -4.83, 0.0], [5.374, -9.66, 0.0], [0.0, 0.0, 31.077]], "elements": ["O", "O", "O", "O", "O", "O", "In", "In", "In", "Ta", "Ta", "Ta", "O", "O", "O", "O", "O", "O", "O", "O", "O", "O", "O", "O", "Ta", "Ta", "Ta", "In", "In", "In", "O", "O", "O", "O", "O", "O", "O", "O", "O", "O", "O", "O", "In", "In", "In", "Ta", "Ta", "Ta", "O", "O", "O", "O", "O", "O", "O", "O", "O", "O", "O", "O", "Ta", "Ta", "Ta", "In", "In", "In", "O", "O", "O", "O", "O", "O", "Zn", "Zn", "Zn", "Zn", "Zn", "Zn", "Zn", "Zn", "Zn", "Zn", "Zn", "Zn", "Zn", "Zn", "Zn", "Zn", "Zn", "Zn", "Zn", "Zn", "Zn", "Zn", "Zn", "Zn", "Zn", "Zn", "Zn", "Zn", "Zn", "Zn", "Zn", "Zn", "Zn", "Zn", "Zn", "Zn", "Zn", "Zn", "Zn", "Zn", "Zn", "Zn", "Zn", "Zn", "Zn", "Zn", "Zn", "Zn", "Zn", "Zn", "Zn", "Zn"], "positions_angstrom": [[-2.074, -8.403, 5.5], [-2.184, -3.574, 5.5], [3.08, -8.403, 5.5], [-0.171, -6.083, 5.501], [-0.28, -1.253, 5.501], [-0.061, -10.913, 5.501], [1.401, -4.828, 6.025], [-3.754, -4.828, 6.025], [1.51, -9.658, 6.025], [-1.123, -7.243, 6.626], [-1.232, -2.413, 6.626], [-1.013, -12.073, 6.626], [0.352, -3.476, 7.151], [0.571, -13.135, 7.151], [0.461, -8.306, 7.151], [-2.707, -6.182, 7.151], [2.557, -11.011, 7.151], [2.448, -6.182, 7.151], [-0.166, -6.201, 8.292], [-0.276, -1.372, 8.292], [-0.057, -11.031, 8.292], [-2.081, -8.287, 8.292], [-2.19, -3.458, 8.292], [3.074, -8.287, 8.292], [-3.701, -7.245, 8.741], [1.563, -12.075, 8.741], [1.454, -7.245, 8.741], [-1.07, -9.66, 9.555], [-1.179, -4.83, 9.555], [4.085, -9.66, 9.555], [-2.951, -5.992, 9.925], [2.314, -10.822, 9.925], [2.204, -5.992, 9.925], [0.592, -3.668, 9.925], [0.811, -13.327, 9.925], [0.702, -8.497, 9.925], [-1.872, -8.496, 11.284], [-1.996, -3.657, 11.269], [3.288, -8.486, 11.298], [-0.386, -5.998, 11.298], [-0.488, -1.167, 11.283], [-0.256, -10.817, 11.297], [1.398, -4.836, 11.608], [-3.753, -4.839, 11.644], [1.506, -9.644, 11.64], [-1.131, -7.255, 12.503], [-1.247, -2.415, 12.483], [-1.004, -12.07, 12.499], [0.383, -3.476, 12.856], [0.623, -13.109, 12.892], [0.521, -8.266, 12.909], [-2.775, -6.225, 12.909], [2.508, -11.02, 12.9], [2.402, -6.199, 12.863], [-0.227, -6.199, 14.125], [-0.3, -1.365, 14.086], [-0.05, -10.973, 14.128], [-2.065, -8.346, 14.086], [-2.205, -3.527, 14.048], [3.13, -8.261, 14.127], [-3.742, -7.335, 14.451], [1.565, -12.067, 14.473], [1.48, -7.171, 14.468], [-0.987, -9.586, 15.482], [-1.313, -4.896, 15.404], [4.099, -9.657, 15.417], [-2.932, -6.242, 15.757], [2.491, -11.031, 15.734], [2.21, -5.92, 15.655], [0.415, -3.63, 15.662], [0.767, -13.237, 15.713], [0.805, -8.359, 15.755], [-1.661, -14.02, 18.254], [-1.962, -16.553, 17.731], [-3.309, -10.066, 17.619], [-3.734, -12.676, 17.763], [-4.028, -15.205, 18.338], [-4.307, -17.732, 17.793], [-4.958, -5.822, 18.274], [-5.228, -8.331, 17.764], [-5.565, -10.993, 18.284], [-6.138, -13.672, 18.224], [-1.311, -11.497, 18.327], [-7.615, -9.421, 18.297], [-2.849, -7.121, 17.725], [-2.179, -12.642, 20.621], [-2.473, -15.257, 20.555], [-3.817, -8.554, 20.043], [-4.167, -11.134, 20.625], [-4.511, -13.734, 20.505], [-4.841, -16.353, 20.639], [-0.128, -14.1, 20.498], [-5.818, -7.082, 20.604], [-6.156, -9.64, 20.565], [-6.55, -12.266, 20.56], [-1.85, -10.033, 20.57], [-2.815, -17.824, 20.607], [-3.492, -5.956, 20.597], [-1.6, -13.991, 22.936], [-1.938, -16.592, 22.936], [-3.279, -9.904, 22.936], [-3.616, -12.505, 22.936], [-3.954, -15.105, 22.936], [-4.292, -17.706, 22.936], [-4.958, -5.817, 22.936], [-5.295, -8.418, 22.936], [-5.633, -11.019, 22.936], [-5.97, -13.619, 22.936], [-1.262, -11.39, 22.936], [-7.649, -9.533, 22.936], [-2.941, -7.303, 22.936], [-2.16, -12.629, 25.306], [-2.497, -15.229, 25.306], [-3.838, -8.542, 25.306], [-4.176, -11.142, 25.306], [-4.514, -13.743, 25.306], [-4.851, -16.344, 25.306], [-0.143, -14.115, 25.306], [-5.855, -7.056, 25.306], [-6.192, -9.656, 25.306], [-6.53, -12.257, 25.306], [-1.822, -10.028, 25.306], [-2.835, -17.83, 25.306], [-3.501, -5.941, 25.306]]}, "run_times": ["search of a film's placings with PET-MAD (124 atoms): 152 s on 16 vCPUs (AMD EPYC).", "r²SCAN+rVV10 relaxation of a slab, 5 runs (52 to 124 atoms): 58 to 727 s each on 16 vCPUs (AMD EPYC, Intel Xeon).", "r²SCAN+rVV10 levels of a slab (124 atoms): 151 s on 16 vCPUs (Intel Xeon)."]}